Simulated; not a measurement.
{"formula": "BaLaSi2", "space_group": "Cmcm", "property": "phonon-limited electrical resistivity", "method": {"name": "An attempt at harmonic phonons and their coupling to each spin's electrons by linear response in PBEsol, without spin–orbit coupling", "program": "dft", "known_error": "It leaves out magnons and disorder of the spins, and in our tests it gave 0.24 to 0.79 times the measured resistivities of seven magnets that are ordered at 300 K, and Fe's current a polarisation of 21%, against 77% measured in a film (arXiv:2412.20531)."}, "notes": ["It's in PBEsol since we don't run r²SCAN's linear response on magnets."], "caution": "The crystal's structure or ground state is in some doubt; see the notes after the results.", "values": {"resistivity_300K_microohm_cm": null}, "structure": {"cell": {"a": 4.662, "b": 15.072, "c": 6.759}, "sites": [["Ba", "4c", 0, 0.2216, 0.25], ["La", "4c", 0, 0.9518, 0.25], ["Si", "8f", 0, 0.4258, 0.5692]], "relaxed_in": "r²SCAN", "starting_structure": "a calculated one from the Materials Project"}, "ground_state": {"method": "r²SCAN", "program": "dft", "energy_above_hull_meV_per_atom": 0, "magnetic_order": "antiferromagnetic"}, "notes_on_the_results": {"notes": ["No value is given. PBEsol loses its moments, so the response would be of another state than the ground state's. Either state may be the real one.", "The remaining notes are on the crystal's structure and ground state.", "Only some starts reach its moments, and DFT often gives such a metal moments that the real one lacks, so this one's may not be real."]}, "run_times": {"this_property": ["PBEsol single point (16 atoms, 3×3×3 k-mesh, spin-polarised): 47 s on 4 vCPUs (Intel Xeon).", "PBEsol single point, 2 runs (16 atoms, 192 k-points): 8 s and 31 s (spin-polarised) on 16 vCPUs (AMD EPYC).", "PBEsol relaxation (16 atoms, 96 k-points, spin-polarised, 8 steps): 57 s on 16 vCPUs (AMD EPYC).", "Together these used 29 vCPU-minutes."]}}